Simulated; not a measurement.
{"series": "on α-cristobalite SiO₂(101) with 4.9 single silanols per nm²: first HfCl₄ binds at O–H and loses Cl as HCl; then H₂O replaces the grafted group's Cl with OH, releasing HCl (three times); and in this step ZrL₄ binds at the grafted group's O–H and loses L as HL", "what_changes": "the ligand L", "about": "These values are gathered from the members' own records, and the series may have further members that aren't given here. A pair of members is compared in the methods that have both. The methods disagree on it if two put it in opposite orders, each by more than any stated margin, and it's otherwise too close to tell if one is within that margin. Signs are counted likewise. A percentage is null where the mean size is within the margin. Agreement between methods doesn't show that they're right.", "quantities": [{"quantity": "the barrier from the lowest earlier minimum on the surface to the saddle, in eV", "methods_and_checks": ["Plane-wave PAW DFT on slabs in the DFT code, with no zero-point terms. A learned potential proposed the structures, r²SCAN+rVV10 converged them, and any other method is a single point on those. This sort of step missed our check against measurements. Against 4 measured apparent activation energies, of silanes with silica's OH and of water with Al–CH₃, with zero-point terms added, r²SCAN+rVV10 was off by 0.27 eV on average (31% of their mean size), and too low in 2. On the same structures the error was 0.26 eV (30%) in HSE06-D3(BJ), 0.28 eV (33%) in rev-vdW-DF2, 0.48 eV (56%) in RPBE. Of 5 differences over 0.3 eV between those cases, r²SCAN+rVV10 had the right sign in 3, and was off by 0.45 eV (55%) on average. One reference was measured in supercritical CO₂, and one is our slope through two measured rates. No barrier of a metal precursor, or on a nitride, was checked. As a rough test of energies, one molecule's ligand exchanges in r²SCAN+rVV10 released this share of a whole cycle's measured heat, which includes the film's condensation: 72% for Al₂O₃. RPBE has no dispersion term, so can put a state that dispersion binds, as it does a large adsorbed molecule, far too high. The methods' agreement is therefore also counted without it."], "members": [{"member": "Cl", "note": "Its own record lists a doubt. A deeper minimum, in which a bond had already parted, isn't counted. Its largest rise ends at a product far above its lowest. In such a lowest product the bridging O usually keeps an H, and the graft can gain a further bond to the surface, which the value includes.", "r²SCAN+rVV10": 1.21, "HSE06-D3(BJ)": 1.17, "rev-vdW-DF2": 1.05, "RPBE": 1.13, "ωB97M-V": 1.29}, {"member": "NMe₂", "note": "Its own record lists a doubt. Its largest rise ends at a product far above its lowest. In such a lowest product the bridging O usually keeps an H, and the graft can gain a further bond to the surface, which the value includes.", "r²SCAN+rVV10": 0.19, "HSE06-D3(BJ)": 0.2, "rev-vdW-DF2": 0.14, "RPBE": 0.13, "ωB97M-V": 0.32}], "agreement": {"margin": 0.03, "all methods but RPBE": {"on_each_member's_sign": {"agree": 2, "disagree": 0}, "on_each_pair's_order": {"agree": 1, "disagree": 0}}, "all methods": {"on_each_member's_sign": {"agree": 2, "disagree": 0}, "on_each_pair's_order": {"agree": 1, "disagree": 0}}, "HSE06-D3(BJ) against r²SCAN+rVV10": {"on_each_member's_sign": {"agree": 2, "disagree": 0}, "on_each_pair's_order": {"agree": 1, "disagree": 0}, "mean_difference": -0.015, "mean_absolute_difference_as_percent_of_the_mean_size": 3.6, "mean_absolute_difference_in_changes_between_members_as_percent_of_their_mean_size": 4.9}, "rev-vdW-DF2 against r²SCAN+rVV10": {"on_each_member's_sign": {"agree": 2, "disagree": 0}, "on_each_pair's_order": {"agree": 1, "disagree": 0}, "mean_difference": -0.105, "mean_absolute_difference_as_percent_of_the_mean_size": 15.0, "mean_absolute_difference_in_changes_between_members_as_percent_of_their_mean_size": 10.8}, "ωB97M-V against r²SCAN+rVV10": {"on_each_member's_sign": {"agree": 2, "disagree": 0}, "on_each_pair's_order": {"agree": 1, "disagree": 0}, "mean_difference": 0.105, "mean_absolute_difference_as_percent_of_the_mean_size": 15.0, "mean_absolute_difference_in_changes_between_members_as_percent_of_their_mean_size": 4.9}, "RPBE against r²SCAN+rVV10": {"on_each_member's_sign": {"agree": 2, "disagree": 0}, "on_each_pair's_order": {"agree": 1, "disagree": 0}, "mean_difference": -0.07, "mean_absolute_difference_as_percent_of_the_mean_size": 10.0, "mean_absolute_difference_in_changes_between_members_as_percent_of_their_mean_size": 2.0}}}, {"quantity": "the largest rise on the whole way from the reactants to the products, any desorption included, in eV", "methods_and_checks": ["Plane-wave PAW DFT on slabs in the DFT code, with no zero-point terms. A learned potential proposed the structures, r²SCAN+rVV10 converged them, and any other method is a single point on those. This sort of step missed our check against measurements. Against 4 measured apparent activation energies, of silanes with silica's OH and of water with Al–CH₃, with zero-point terms added, r²SCAN+rVV10 was off by 0.27 eV on average (31% of their mean size), and too low in 2. On the same structures the error was 0.26 eV (30%) in HSE06-D3(BJ), 0.28 eV (33%) in rev-vdW-DF2, 0.48 eV (56%) in RPBE. Of 5 differences over 0.3 eV between those cases, r²SCAN+rVV10 had the right sign in 3, and was off by 0.45 eV (55%) on average. One reference was measured in supercritical CO₂, and one is our slope through two measured rates. No barrier of a metal precursor, or on a nitride, was checked. As a rough test of energies, one molecule's ligand exchanges in r²SCAN+rVV10 released this share of a whole cycle's measured heat, which includes the film's condensation: 72% for Al₂O₃. RPBE has no dispersion term, so can put a state that dispersion binds, as it does a large adsorbed molecule, far too high. The methods' agreement is therefore also counted without it."], "members": [{"member": "Cl", "note": "Its own record lists a doubt. A deeper minimum, in which a bond had already parted, isn't counted. Its largest rise ends at a product far above its lowest. In such a lowest product the bridging O usually keeps an H, and the graft can gain a further bond to the surface, which the value includes.", "r²SCAN+rVV10": 1.47, "HSE06-D3(BJ)": 1.37, "rev-vdW-DF2": 1.25, "RPBE": 1.13, "ωB97M-V": 1.49}, {"member": "NMe₂", "note": "Its own record lists a doubt. Its largest rise ends at a product far above its lowest. In such a lowest product the bridging O usually keeps an H, and the graft can gain a further bond to the surface, which the value includes.", "r²SCAN+rVV10": 1.38, "HSE06-D3(BJ)": 1.32, "rev-vdW-DF2": 1.25, "RPBE": 0.29, "ωB97M-V": 1.44}], "agreement": {"margin": 0.03, "all methods but RPBE": {"on_each_member's_sign": {"agree": 2, "disagree": 0}, "on_each_pair's_order": {"agree": 0, "disagree": 0, "too_close_to_tell": 1}}, "all methods": {"on_each_member's_sign": {"agree": 2, "disagree": 0}, "on_each_pair's_order": {"agree": 0, "disagree": 0, "too_close_to_tell": 1}}, "HSE06-D3(BJ) against r²SCAN+rVV10": {"on_each_member's_sign": {"agree": 2, "disagree": 0}, "on_each_pair's_order": {"agree": 1, "disagree": 0}, "mean_difference": -0.08, "mean_absolute_difference_as_percent_of_the_mean_size": 5.6, "mean_absolute_difference_in_changes_between_members_as_percent_of_their_mean_size": 44.4}, "rev-vdW-DF2 against r²SCAN+rVV10": {"on_each_member's_sign": {"agree": 2, "disagree": 0}, "on_each_pair's_order": {"agree": 0, "disagree": 0, "too_close_to_tell": 1}, "mean_difference": -0.175, "mean_absolute_difference_as_percent_of_the_mean_size": 12.3, "mean_absolute_difference_in_changes_between_members_as_percent_of_their_mean_size": 100.0}, "ωB97M-V against r²SCAN+rVV10": {"on_each_member's_sign": {"agree": 2, "disagree": 0}, "on_each_pair's_order": {"agree": 1, "disagree": 0}, "mean_difference": 0.04, "mean_absolute_difference_as_percent_of_the_mean_size": 2.8, "mean_absolute_difference_in_changes_between_members_as_percent_of_their_mean_size": 44.4}, "RPBE against r²SCAN+rVV10": {"on_each_member's_sign": {"agree": 2, "disagree": 0}, "on_each_pair's_order": {"agree": 1, "disagree": 0}, "mean_difference": -0.715, "mean_absolute_difference_as_percent_of_the_mean_size": 50.2, "mean_absolute_difference_in_changes_between_members_as_percent_of_their_mean_size": 833.3}}}, {"quantity": "the saddle's energy from the gas, in eV"}, {"quantity": "the reaction energy, in eV", "methods_and_checks": ["Plane-wave PAW DFT on slabs in the DFT code, with no zero-point terms. A learned potential proposed the structures, r²SCAN+rVV10 converged them, and any other method is a single point on those. This sort of step missed our check against measurements. Against 4 measured apparent activation energies, of silanes with silica's OH and of water with Al–CH₃, with zero-point terms added, r²SCAN+rVV10 was off by 0.27 eV on average (31% of their mean size), and too low in 2. On the same structures the error was 0.26 eV (30%) in HSE06-D3(BJ), 0.28 eV (33%) in rev-vdW-DF2, 0.48 eV (56%) in RPBE. Of 5 differences over 0.3 eV between those cases, r²SCAN+rVV10 had the right sign in 3, and was off by 0.45 eV (55%) on average. One reference was measured in supercritical CO₂, and one is our slope through two measured rates. No barrier of a metal precursor, or on a nitride, was checked. As a rough test of energies, one molecule's ligand exchanges in r²SCAN+rVV10 released this share of a whole cycle's measured heat, which includes the film's condensation: 72% for Al₂O₃. RPBE has no dispersion term, so can put a state that dispersion binds, as it does a large adsorbed molecule, far too high. The methods' agreement is therefore also counted without it."], "members": [{"member": "Cl", "note": "Its own record lists a doubt. A deeper minimum, in which a bond had already parted, isn't counted. Its largest rise ends at a product far above its lowest. In such a lowest product the bridging O usually keeps an H, and the graft can gain a further bond to the surface, which the value includes.", "HSE06-D3(BJ)": -1.33, "rev-vdW-DF2": -1.1, "RPBE": -0.41, "ωB97M-V": -1.36}, {"member": "NMe₂", "note": "Its own record lists a doubt. Its largest rise ends at a product far above its lowest. In such a lowest product the bridging O usually keeps an H, and the graft can gain a further bond to the surface, which the value includes.", "HSE06-D3(BJ)": -2.32, "rev-vdW-DF2": -2.08, "RPBE": -1.0, "ωB97M-V": -2.58}]}]}